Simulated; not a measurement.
{"film": "amorphous In–Zn oxide (In:Zn = 2:1)", "defect": "none", "method": "Plane-wave PAW DFT in VASP 6.6.1, with the potentials In_d, Ga_d_GW, Zn, O and H, at 450 eV, in a periodic amorphous cell of about 72 metal atoms, made self-consistent at the one k-point (¼, ¼, ¼). Each run begins with a rough one in PBEsol, which in a charged cell gives a BRMIX warning, as it starts from neutral atoms. Every run is a single point at a structure that r²SCAN relaxed in our DFT code, in a cell that a learned potential had quenched. The O K edge is the absorption of X-rays by one O's 1s electron, in the dipole approximation, as the mean of three polarisations. The cell is made self-consistent, without spin, with a whole 1s electron or half of one taken from that O and from the cell, in the meta-GGA r²SCAN or LAK. With that density held, the empty levels are found at four special k-points. A line's energy is its level, plus the cost in total energy of the whole hole in the same functional, plus one constant for each method, which puts crystalline ZnO's highest peak at 537.6 eV, the median of seven published spectra, which span 1.1 eV. Lines are Gaussians, 1 eV wide at half height, and there are no vibrations or excitations of a second electron. Everything is for 528 to 548 eV. The edge is where the cross-section first reaches 0.25 Mb, the mean energy is weighted by it, and a peak is a maximum that stands out by 3% of the highest. An initial-state shift is the depth of r²SCAN's 1s level with no hole, less the mean in the perfect cell. The O were drawn at random. In, Ga and Zn count as bonded to O within 2.65, 2.35 and 2.5 Å, and to H within 2.45, 2.2 and 2.25, and H to O within 1.3.", "film's_making": "The film is modelled by 8 cubic, periodic and stoichiometric cells of 168 atoms, with no surface and no hydrogen of their own. A learned potential cooled each from a melt, at 30 K/ps from 1,900 to 700 K, at no pressure. Most compositions were cooled more slowly, but those like this one then tend to crystallise. r²SCAN relaxed the cells to zero pressure, though a cube keeps a shear stress of about 1 GPa, and aged them: it put a vacancy (neutral, and +2) or a proton at each O, or a hydride beside each metal atom, relaxed, undid that and relaxed again, and kept any form that was over 0.04 eV lower with no O–O or metal–metal bond. A wider search can still find lower ones. A sputtered or ALD film isn't made so, and its structure may differ.", "known_errors": "At three sites in r²SCAN with a whole hole, a 3×3×3 mesh in place of the four k-points changed the cross-section by 1% on average, and moved the edge and peaks by at most 0.1 eV, though a faint peak can come or go. No larger cell was tried, and no second code has repeated a spectrum.", "lab_check": "Six measured peaks of crystalline β-Ga₂O₃, In₂O₃ and Mg(OH)₂ were compared with our nearest ones. On the scale that we had fixed beforehand, from the highest peaks of ZnO and MgO, r²SCAN's with a whole hole were 1.0 eV off on average, or 30% of the peaks' spacing, which misses our bar of 15%. That matched different peaks of MgO, so after seeing the spectra we set the scale here on ZnO alone. On it the miss is 0.5 eV (15%) with a whole hole in either functional, which is no fresh test. Half a hole does as well on the oxides, but gives no separate first peak in the hydroxide. The heights weren't checked, and we found no measured spectrum of a film like these or of a defect.", "series": "O K edges: perfect cells of amorphous In–Zn oxide (In:Zn = 2:1)", "cell": {"name": "cell 6", "atoms": "In48 Zn24 O96", "side_Å": 13.01, "film's_density_g/cm³": 6.48}, "atoms": [{"O": "atom 167", "neighbours_(and_how_many_O_each_metal_has)": "Zn at 2.12 Å (4 O), In at 2.12 Å (6 O), In at 2.19 Å (6 O), In at 2.30 Å (6 O)", "initial-state_shift_in_r²SCAN_eV": -0.15, "cross-section_in_Mb_at_every_0.5_eV_from_528_eV": {"r²SCAN, whole hole": "0.00 0.00 0.00 0.00 0.01 0.04 0.10 0.20 0.42 0.76 1.12 1.16 0.92 0.75 0.69 0.66 0.65 0.66 0.77 0.82 0.67 0.51 0.44 0.47 0.53 0.54 0.49 0.46 0.43 0.39 0.34 0.32 0.31 0.31 0.31 0.33 0.34 0.34 0.32 0.34 0.36"}, "peaks_in_eV_(and_Mb)": {"r²SCAN, whole hole": "533.3 (1.20), 537.4 (0.83), 540.3 (0.54)", "r²SCAN, half a hole": "533.3 (1.22), 537.2 (1.07), 540.2 (0.65)", "LAK, whole hole": "533.3 (1.18), 537.4 (0.78), 540.4 (0.52)"}, "edge_eV": {"r²SCAN, whole hole": 531.64, "r²SCAN, half a hole": 531.48, "LAK, whole hole": 531.64}, "mean_energy_eV": {"r²SCAN, whole hole": 538.14, "r²SCAN, half a hole": 538.25, "LAK, whole hole": 538.15}}, {"O": "atom 115", "neighbours_(and_how_many_O_each_metal_has)": "Zn at 2.00 Å (4 O), In at 2.19 Å (6 O), In at 2.27 Å (6 O), In at 2.28 Å (6 O)", "initial-state_shift_in_r²SCAN_eV": 0.2, "cross-section_in_Mb_at_every_0.5_eV_from_528_eV": {"r²SCAN, whole hole": "0.00 0.00 0.00 0.00 0.01 0.03 0.10 0.23 0.41 0.67 0.99 1.15 1.09 0.82 0.61 0.58 0.60 0.72 0.92 0.91 0.71 0.58 0.59 0.58 0.50 0.44 0.41 0.35 0.32 0.32 0.31 0.31 0.30 0.30 0.33 0.35 0.35 0.35 0.35 0.35 0.33"}, "peaks_in_eV_(and_Mb)": {"r²SCAN, whole hole": "533.6 (1.15), 537.2 (0.95)", "r²SCAN, half a hole": "533.8 (1.20), 537.1 (1.14), 546.9 (0.41)", "LAK, whole hole": "533.6 (1.14), 537.2 (0.90)"}, "edge_eV": {"r²SCAN, whole hole": 531.58, "r²SCAN, half a hole": 531.4, "LAK, whole hole": 531.56}, "mean_energy_eV": {"r²SCAN, whole hole": 538.14, "r²SCAN, half a hole": 538.26, "LAK, whole hole": 538.12}}, {"O": "atom 117", "neighbours_(and_how_many_O_each_metal_has)": "Zn at 1.90 Å (5 O), In at 2.09 Å (5 O), In at 2.13 Å (6 O), In at 2.25 Å (6 O)", "initial-state_shift_in_r²SCAN_eV": -0.27, "cross-section_in_Mb_at_every_0.5_eV_from_528_eV": {"r²SCAN, whole hole": "0.00 0.00 0.00 0.00 0.01 0.03 0.08 0.15 0.27 0.46 0.72 0.91 0.81 0.56 0.48 0.58 0.66 0.69 0.77 0.85 0.94 0.94 0.87 0.86 0.82 0.70 0.56 0.48 0.41 0.34 0.30 0.28 0.28 0.29 0.28 0.28 0.29 0.29 0.29 0.31 0.32"}, "peaks_in_eV_(and_Mb)": {"r²SCAN, whole hole": "533.6 (0.91), 538.2 (0.96)", "r²SCAN, half a hole": "533.5 (0.93), 539.6 (1.17)", "LAK, whole hole": "533.5 (0.89), 538.3 (0.91)"}, "edge_eV": {"r²SCAN, whole hole": 531.93, "r²SCAN, half a hole": 531.77, "LAK, whole hole": 531.92}, "mean_energy_eV": {"r²SCAN, whole hole": 538.55, "r²SCAN, half a hole": 538.78, "LAK, whole hole": 538.55}}, {"O": "atom 75", "neighbours_(and_how_many_O_each_metal_has)": "Zn at 2.02 Å (4 O), In at 2.10 Å (5 O), In at 2.14 Å (4 O), In at 2.19 Å (6 O)", "initial-state_shift_in_r²SCAN_eV": 0.41, "cross-section_in_Mb_at_every_0.5_eV_from_528_eV": {"r²SCAN, whole hole": "0.00 0.00 0.00 0.00 0.00 0.01 0.04 0.10 0.23 0.43 0.71 0.97 1.02 0.95 0.79 0.71 0.79 0.91 0.90 0.88 0.92 0.91 0.80 0.60 0.48 0.40 0.35 0.32 0.31 0.32 0.31 0.27 0.24 0.25 0.27 0.28 0.29 0.31 0.32 0.33 0.35"}, "peaks_in_eV_(and_Mb)": {"r²SCAN, whole hole": "533.9 (1.02), 536.7 (0.92), 538.2 (0.92)", "r²SCAN, half a hole": "534.1 (1.04), 538.4 (1.25)", "LAK, whole hole": "533.8 (1.00), 536.7 (0.89)"}, "edge_eV": {"r²SCAN, whole hole": 532.05, "r²SCAN, half a hole": 531.97, "LAK, whole hole": 532.02}, "mean_energy_eV": {"r²SCAN, whole hole": 538.18, "r²SCAN, half a hole": 538.4, "LAK, whole hole": 538.14}}, {"O": "atom 86", "neighbours_(and_how_many_O_each_metal_has)": "Zn at 1.99 Å (4 O), In at 2.09 Å (5 O), In at 2.14 Å (5 O), In at 2.21 Å (6 O)", "initial-state_shift_in_r²SCAN_eV": -0.04, "cross-section_in_Mb_at_every_0.5_eV_from_528_eV": {"r²SCAN, whole hole": "0.00 0.00 0.00 0.00 0.00 0.02 0.06 0.16 0.33 0.55 0.65 0.69 0.74 0.78 0.70 0.75 0.91 0.88 0.74 0.75 0.81 0.84 0.89 0.87 0.75 0.58 0.48 0.43 0.40 0.35 0.30 0.27 0.27 0.27 0.25 0.25 0.28 0.32 0.34 0.34 0.37"}, "peaks_in_eV_(and_Mb)": {"r²SCAN, whole hole": "534.4 (0.78), 536.2 (0.93), 539.2 (0.90)", "r²SCAN, half a hole": "535.9 (0.91), 539.2 (1.17)", "LAK, whole hole": "534.4 (0.78), 536.1 (0.89), 539.2 (0.86)"}, "edge_eV": {"r²SCAN, whole hole": 531.8, "r²SCAN, half a hole": 531.58, "LAK, whole hole": 531.76}, "mean_energy_eV": {"r²SCAN, whole hole": 538.44, "r²SCAN, half a hole": 538.69, "LAK, whole hole": 538.44}}, {"O": "atom 84", "neighbours_(and_how_many_O_each_metal_has)": "Zn at 1.86 Å (4 O), In at 2.09 Å (5 O), In at 2.09 Å (6 O)", "initial-state_shift_in_r²SCAN_eV": -0.07, "cross-section_in_Mb_at_every_0.5_eV_from_528_eV": {"r²SCAN, whole hole": "0.00 0.00 0.00 0.00 0.02 0.06 0.17 0.34 0.53 0.65 0.72 0.82 0.91 0.92 0.81 0.69 0.62 0.55 0.51 0.53 0.54 0.52 0.49 0.55 0.60 0.55 0.48 0.46 0.47 0.39 0.33 0.35 0.41 0.41 0.37 0.36 0.39 0.43 0.45 0.48 0.49"}, "peaks_in_eV_(and_Mb)": {"r²SCAN, whole hole": "534.3 (0.93), 537.9 (0.54), 540.0 (0.60), 544.2 (0.41)", "r²SCAN, half a hole": "534.3 (1.08), 539.8 (0.72), 544.0 (0.47)", "LAK, whole hole": "534.1 (0.93), 537.9 (0.53), 540.0 (0.57), 544.2 (0.40)"}, "edge_eV": {"r²SCAN, whole hole": 531.26, "r²SCAN, half a hole": 531.08, "LAK, whole hole": 531.19}, "mean_energy_eV": {"r²SCAN, whole hole": 538.61, "r²SCAN, half a hole": 538.63, "LAK, whole hole": 538.56}}, {"O": "atom 144", "neighbours_(and_how_many_O_each_metal_has)": "Zn at 2.06 Å (4 O), In at 2.12 Å (5 O), In at 2.17 Å (6 O), In at 2.37 Å (6 O)", "initial-state_shift_in_r²SCAN_eV": -0.36, "cross-section_in_Mb_at_every_0.5_eV_from_528_eV": {"r²SCAN, whole hole": "0.00 0.00 0.00 0.00 0.01 0.05 0.12 0.25 0.44 0.67 0.88 0.92 0.76 0.66 0.65 0.69 0.75 0.79 0.81 0.79 0.74 0.69 0.69 0.65 0.57 0.46 0.40 0.42 0.42 0.35 0.30 0.30 0.32 0.33 0.33 0.34 0.32 0.28 0.27 0.30 0.34"}, "peaks_in_eV_(and_Mb)": {"r²SCAN, whole hole": "533.3 (0.94), 536.9 (0.81), 541.8 (0.43), 545.5 (0.34)", "r²SCAN, half a hole": "533.2 (0.91), 536.8 (0.97), 538.9 (0.93), 545.1 (0.41)", "LAK, whole hole": "533.3 (0.92), 536.9 (0.76), 541.8 (0.42), 545.4 (0.34)"}, "edge_eV": {"r²SCAN, whole hole": 531.5, "r²SCAN, half a hole": 531.3, "LAK, whole hole": 531.49}, "mean_energy_eV": {"r²SCAN, whole hole": 538.2, "r²SCAN, half a hole": 538.33, "LAK, whole hole": 538.2}}, {"O": "atom 93", "neighbours_(and_how_many_O_each_metal_has)": "Zn at 1.98 Å (4 O), In at 2.16 Å (6 O), In at 2.19 Å (6 O), In at 2.30 Å (6 O)", "initial-state_shift_in_r²SCAN_eV": -0.01, "cross-section_in_Mb_at_every_0.5_eV_from_528_eV": {"r²SCAN, whole hole": "0.00 0.00 0.00 0.00 0.01 0.03 0.08 0.18 0.36 0.64 0.96 1.15 1.05 0.78 0.61 0.60 0.66 0.70 0.71 0.69 0.69 0.67 0.68 0.71 0.67 0.58 0.50 0.43 0.37 0.32 0.31 0.30 0.31 0.33 0.34 0.34 0.33 0.33 0.29 0.26 0.27"}, "peaks_in_eV_(and_Mb)": {"r²SCAN, whole hole": "533.6 (1.15), 536.9 (0.71), 539.5 (0.72), 545.2 (0.35)", "r²SCAN, half a hole": "533.7 (1.23), 536.8 (0.81), 539.4 (0.96)", "LAK, whole hole": "533.6 (1.14), 536.8 (0.67), 539.6 (0.68), 545.1 (0.35)"}, "edge_eV": {"r²SCAN, whole hole": 531.72, "r²SCAN, half a hole": 531.56, "LAK, whole hole": 531.71}, "mean_energy_eV": {"r²SCAN, whole hole": 538.2, "r²SCAN, half a hole": 538.34, "LAK, whole hole": 538.18}}], "mean_spectrum_of_those_atoms": {"cross-section_in_Mb_at_every_0.5_eV_from_528_eV": {"r²SCAN, whole hole": "0.00 0.00 0.00 0.00 0.01 0.03 0.09 0.20 0.37 0.60 0.85 0.97 0.91 0.78 0.67 0.66 0.70 0.74 0.77 0.78 0.75 0.71 0.68 0.66 0.61 0.53 0.46 0.42 0.39 0.35 0.31 0.30 0.31 0.31 0.31 0.32 0.33 0.33 0.33 0.34 0.35", "r²SCAN, half a hole": "0.00 0.00 0.00 0.01 0.03 0.08 0.15 0.25 0.40 0.60 0.83 0.97 0.97 0.86 0.76 0.75 0.78 0.84 0.90 0.91 0.88 0.88 0.89 0.88 0.80 0.69 0.60 0.56 0.49 0.42 0.38 0.37 0.37 0.37 0.36 0.37 0.37 0.37 0.37 0.38 0.39", "LAK, whole hole": "0.00 0.00 0.00 0.00 0.01 0.04 0.10 0.21 0.38 0.60 0.83 0.96 0.90 0.77 0.66 0.65 0.68 0.70 0.73 0.74 0.72 0.67 0.65 0.63 0.59 0.51 0.45 0.41 0.38 0.34 0.31 0.29 0.30 0.31 0.31 0.31 0.32 0.33 0.33 0.34 0.35"}, "peaks_in_eV_(and_Mb)": {"r²SCAN, whole hole": "533.5 (0.97), 537.4 (0.78)", "r²SCAN, half a hole": "533.7 (0.99), 537.3 (0.91)", "LAK, whole hole": "533.5 (0.96), 537.4 (0.74)"}, "edge_eV": {"r²SCAN, whole hole": 531.67, "r²SCAN, half a hole": 531.5, "LAK, whole hole": 531.64}, "mean_energy_eV": {"r²SCAN, whole hole": 538.31, "r²SCAN, half a hole": 538.46, "LAK, whole hole": 538.29}}, "run_times": ["r²SCAN ground state, with core levels and field gradients, in VASP (168 atoms): 589 s on 16 vCPUs (Intel Xeon).", "r²SCAN single point with a core hole, and its absorption at that density, in VASP, 8 runs (168 atoms): 1,497 to 2,658 s each on 16 vCPUs (AMD EPYC, Intel Xeon).", "r²SCAN single point with half a core hole, and its absorption at that density, in VASP, 8 runs (168 atoms): 1,343 to 3,596 s each on 16 vCPUs (AMD EPYC, Intel Xeon).", "LAK single point with a core hole, and its absorption at that density, in VASP, 8 runs (168 atoms): 2,031 to 2,849 s each on 16 vCPUs (AMD EPYC, Intel Xeon).", "LAK ground state, with core levels and field gradients, in VASP (168 atoms): 744 s on 16 vCPUs (Intel Xeon)."]}